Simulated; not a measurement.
{"material": "amorphous Ti₃₉Si₃₇Hf₂₄ oxide", "nominal_atomic_percent": {"Hf": 8.0, "O": 66.67, "Si": 12.33, "Ti": 13.0}, "how_its_cells_were_made": "The learned potential PET-MAD-S 1.6 cooled 6 melts of about 100 atoms (starting temperature 3900 to 4400 K) at 85 to 96 K/ps, with its pressure corrected to DFT's, to 45% of their starting temperature, and then to 300 K in a few ps. VASP, in r²SCAN+rVV10 without spin, then relaxed each glass's atoms and volume at 0 K. Springs kept the hot anions from pairing. So fast a quench leaves more disorder than a real glass has, and the composition may really crystallise or unmix.", "cell": "Number 4 of 6. One cell's values scatter about the glass's.", "atoms_in_the_cell": {"Hf": 8, "O": 66, "Si": 12, "Ti": 13}, "structure": {"method": "A learned potential's quench, last relaxed in r²SCAN+rVV10 by our DFT code.", "cubic_cell_side_angstrom": 10.964, "positions_angstrom": {"Hf": [[6.68, 7.3, 4.7], [7.43, 1.0, 3.03], [3.97, 9.88, 2.92], [4.84, 5.25, 9.26], [0.77, 8.31, 5.38], [2.65, 7.94, 0.29], [4.36, 4.98, 5.8], [1.23, 4.45, 1.83]], "O": [[1.11, 6.46, 1.21], [2.13, 7.47, 6.75], [4.95, 8.73, 4.29], [6.75, 7.76, 0.6], [8.48, 7.83, 8.58], [7.34, 9.05, 5.23], [8.79, 1.07, 10.25], [10.05, 9.87, 9.52], [5.46, 6.39, 2.65], [0.41, 0.19, 2.76], [1.49, 2.34, 2.13], [6.15, 5.06, 4.9], [8.93, 10.15, 6.98], [0.5, 9.68, 6.97], [3.23, 1.44, 0.3], [9.38, 6.4, 10.71], [0.83, 3.9, 3.93], [0.95, 8.14, 10.25], [2.48, 0.77, 7.22], [8.2, 6.53, 5.68], [3.37, 7.73, 2.2], [5.14, 9.88, 1.26], [3.11, 5.91, 10.31], [1.22, 3.96, 10.88], [6.76, 10.32, 9.74], [7.9, 2.7, 1.68], [5.19, 7.08, 6.23], [2.44, 9.93, 1.32], [6.31, 6.45, 9.4], [1.24, 5.42, 8.62], [9.95, 9.32, 4.6], [0.39, 0.67, 10.95], [7.18, 5.24, 1.13], [8.38, 0.42, 4.64], [5.7, 4.16, 7.67], [4.87, 0.97, 6.08], [7.24, 1.74, 8.3], [10.42, 8.62, 1.74], [10.38, 7.3, 6.91], [6.43, 2.58, 4.04], [3.12, 5.03, 2.22], [3.21, 3.55, 9.24], [5.63, 0.3, 3.32], [1.9, 4.93, 6.1], [2.42, 9.05, 4.63], [7.86, 3.39, 6.09], [0.44, 1.33, 5.4], [4.2, 8.43, 10.16], [0.64, 6.55, 4.41], [8.49, 10.64, 1.99], [7.72, 4.06, 9.73], [3.96, 3.29, 4.91], [10.29, 4.86, 5.93], [4.5, 0.92, 8.75], [8.31, 4.4, 3.67], [10.15, 4.41, 1.75], [4.13, 9.66, 7.06], [3.21, 0.7, 3.62], [3.6, 6.28, 4.46], [10.78, 1.2, 8.44], [5.13, 3.91, 10.78], [6.25, 1.75, 10.72], [9.68, 2.24, 3.28], [7.76, 7.24, 2.98], [8.71, 5.26, 7.89], [3.63, 5.66, 7.66]], "Si": [[7.2, 3.86, 4.7], [9.37, 6.02, 6.59], [2.07, 5.98, 7.35], [7.25, 0.89, 9.71], [3.83, 6.31, 2.86], [6.85, 6.68, 1.8], [0.65, 5.06, 5.03], [2.12, 4.66, 9.8], [9.07, 3.56, 2.51], [4.04, 0.3, 7.3], [10.23, 0.49, 9.79], [8.59, 9.99, 5.4]], "Ti": [[5.77, 9.12, 10.79], [4.3, 2.14, 10.1], [6.91, 3.64, 0.29], [4.59, 1.63, 4.44], [3.93, 8.34, 5.79], [9.94, 9.96, 2.74], [9.78, 8.93, 8.0], [1.71, 0.67, 1.19], [10.74, 7.37, 0.43], [8.12, 6.27, 9.41], [7.4, 3.49, 7.84], [0.74, 0.53, 7.0], [0.46, 1.89, 3.68]]}}, "density": {"method": "The volume that VASP's r²SCAN+rVV10 gave after the learned potential's quench.", "known_error": "It was 4% from the measured density (root mean square) in 45 oxide glasses and dense films.", "g_per_cm3": 4.34}, "thermal_conductivity": {"method": "Calculated by the harmonic theory of Allen and Feldman, in r²SCAN+rVV10 without spin, by our plane-wave PAW DFT code. That relaxed the cell's atoms again at its volume, to 0.003 eV/Å, and found its force constants by perturbation theory, at 500 eV and Γ. They were interpolated to 4×4×4 wavevectors, with the long-ranged forces of the Born charges. A mode's diffusivity sums its couplings to the others by the heat flux, and we gave that sum's delta function a Gaussian's standard deviation of 1.3 meV, which is four spacings of the lower half of the modes. The modes have Bose–Einstein statistics, and the structure is frozen at every temperature. Anharmonicity, the long free paths of sound waves, any electrons' heat and a film's interfaces are left out.", "known_error": "It usually reads low, and it failed its check on films. For about 55 bulk oxide glasses at room temperature, it gave a median 0.8 of the measured value, and 0.65 to 1.1 for eight in ten. About a quarter of those were measured as diffusivities, which we multiplied by our own heat capacities. For 19 oxide and nitride films the median was 0.8 too, but that range was 0.5 to 1.6, and it predicted the changes between one laboratory's films no better than assuming none. In–Zn and In–Ga–Zn oxides read 0.45 to 0.75, and no oxide of Hf or Zr could be checked. Other temperatures are nearly unchecked, and the cold values can be much lower still, as Si₃N₄'s was at 100 K.", "at_300_k_w_per_m_k": 0.716, "along_x_y_and_z_at_300_k_w_per_m_k": [0.697, 0.691, 0.759], "by_temperature_w_per_m_k": {"100 K": 0.359, "150 K": 0.49, "200 K": 0.586, "250 K": 0.659, "300 K": 0.716, "400 K": 0.794, "500 K": 0.844, "600 K": 0.875}}, "dielectric_response": {"method": "Perturbation theory in r²SCAN+rVV10 by our DFT code, on a shifted 2×2×2 mesh, with the ions' part from the harmonic modes at Γ. One soft mode can dominate that part in a cell.", "known_error": "These weren't themselves checked against measurements. In 356 oxide cells both constants were a median 2% above those of a method in VASP, whose static constant erred by about 25% against measured oxides. That one was 1.6 to 1.8 times too high for five of nine films with much La or Zr, and only 0.4 to 0.6 of the four highest measured constants, those of Nb₂O₅, SrTa₂O₆, LaLuO₃ and a bismuth borate.", "electronic_dielectric_constant": 3.55, "static_dielectric_constant": 11.3, "mean_born_charges_e": {"Hf": 4.9, "O": -2.15, "Si": 3.73, "Ti": 4.46}}, "run_times": ["r²SCAN+rVV10 relaxation, perturbation theory with a field and Allen–Feldman sums in our DFT code (99 atoms): 626 s on 16 vCPUs (AMD EPYC)."]}